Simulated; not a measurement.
{"material": "amorphous SiO₂/largely crystalline HfO₂ with an oxide layer of 75% Nb and 25% Mg", "family": "dipole layers between amorphous silica and largely crystalline hafnia", "design": {"dopant": "Mg", "codopant": "Nb", "share": 75}, "added_cations_1e14_per_cm2": {"Mg": 1.81, "Nb": 5.44}, "method": "Learned potentials made this structure. NEP89 quenched the two films, and PET-MAD relaxed them, and then, with every mass set to 25 u, melted the middle of the stack at 5000 K, held it at 3200 K for 4.5 ps, cooled it to 1400 K in 9 ps and then to 100 K, and relaxed it. r²SCAN at 500 eV (PAW, Γ point, dipole correction) then relaxed it for up to 12 steps, towards 0.12 eV/Å. Atoms tagged 0 stayed where the potentials put them, and those tagged 2 moved as one body. The undoped stacks' and crystalline oxides' values were calculated beforehand in the DFT code, with the same PAW files. A threshold shift is the vacuum step of a blank, which is the same stack with a layer of HfO₂, less this stack's.", "check_against_measurements": "This method missed its check: for six elements, differences between mean shifts were 0.32 V off, where 0.25 was allowed and predicting no change gives 0.44. That supports a large change's direction, and not its size. The other quantities are unchecked. No measured shift was compared for Nb.", "limits": "There is no silicon channel, gate metal or fixed charge, and the layer was put at the interface by hand. The potentials have no explicit long-range electrostatics. PET-MAD's energies favour large dipoles more than r²SCAN's do, so it probably exaggerates differences between layers. The slab's free faces can set its gap. The melt's height is fixed by an assumed volume for each oxide, which the added thickness mostly repeats.", "note": "This is one small glass. Its step scatters from glass to glass by 0.6 to 1.2 V, depending on the layer, so only the mean of many is a prediction. A state's shares are as the DFT code divides it among the atoms, and another division would give other shares.", "zero_of_the_shifts": "The blank only adds HfO₂ to HfO₂, which should shift nothing, yet its vacuum step lies 0.26 ± 0.05 V from that of the stack with no layer, for an unknown cause. So the zero of these shifts is unsure by about that much, and those from the blank were mostly more negative than the measured ones. This layer's mean shift is negative from the blank and positive from the stack with no layer, so the calculation doesn't show which way it moves a threshold.", "threshold_shift_of_all_cells_V": {"mean": -0.23, "standard_error": 0.07, "cells": 128, "mean_from_the_stack_with_no_layer": 0.035}, "r2SCAN": {"vacuum_step_hafnia_less_silica_eV": -0.762, "slab_gap_eV": 3.393, "highest_filled_state_shares": {"O": 0.95, "Si": 0.0, "Hf": 0.02, "Nb": 0.02, "Mg": 0.0}, "lowest_empty_state_shares": {"O": 0.33, "Si": 0.03, "Hf": 0.0, "Nb": 0.64, "Mg": 0.0}, "threshold_shift_V": -0.577, "largest_force_left_eV_per_angstrom": 0.843, "dopants": {"Mg": {"effective_coordination_number": 4.66, "oxygen_bond_angstrom": 2.045, "share_of_its_oxygens_on_Si": 0.1, "share_of_its_oxygens_on_Hf": 0.8}, "Nb": {"effective_coordination_number": 4.34, "oxygen_bond_angstrom": 1.905, "share_of_its_oxygens_on_Si": 0.41, "share_of_its_oxygens_on_Hf": 0.48}}, "Si_O_Si_bridges": 39, "oxygens_on_one_Si": 18, "O_O_bonds": 0}, "structure_from_the_learned_potentials": {"cell_angstrom": [10.5, 10.5, 30.0], "elements": "O Si O O O O Si O O O Si O O O Si O O Si O Si O Si O O O Si O Si Si O Si Si O O O O Si O O O O O Si O O O O O Si Si Si Si O O O O O O O O Si O O Si Si Si O O Si O Si O Hf O O O Hf Hf Hf O O O Hf Hf O O O Hf Hf O O Hf O O O O Hf O O Hf Hf Hf O O O O O O Hf O Hf O O O O O Hf O Hf Hf O Hf O Hf O O O O O O Hf O Hf O O O O O Hf Hf O O O O O Nb Mg O O Nb O O Nb O Nb O O Nb O O O O Mg Nb O O O O O", "tags": "1010111101100101101110101000101111011100001000010010101001000001011011002222222111221221121211111221122211222111212121212121212122112212121112111111111111111111111111111", "positions_angstrom": [[5.621, 1.322, 13.77], [9.276, 6.598, 9.096], [1.631, 8.995, 10.834], [2.996, 5.014, 5.379], [9.323, 3.246, 12.806], [2.301, 9.201, 17.252], [2.91, 4.027, 12.341], [1.918, 8.652, 13.375], [1.563, 6.036, 7.11], [8.871, 6.072, 10.548], [0.794, 8.752, 12.223], [9.256, 2.443, 7.663], [2.486, 1.594, 9.103], [10.196, 10.272, 16.632], [8.118, 1.306, 7.552], [0.013, 7.33, 12.25], [10.352, 10.025, 12.459], [5.619, 5.34, 8.65], [4.028, 9.362, 11.906], [3.209, 8.901, 10.527], [6.735, 3.697, 12.955], [3.418, 9.474, 7.633], [5.951, 2.016, 11.122], [8.483, 7.932, 8.578], [6.397, 9.961, 10.604], [4.455, 5.193, 6.082], [5.246, 6.572, 5.719], [1.819, 4.564, 6.446], [9.074, 0.694, 15.928], [4.248, 5.209, 7.74], [5.705, 2.484, 12.666], [1.464, 2.589, 9.974], [2.092, 3.838, 13.719], [2.27, 3.623, 10.928], [0.328, 7.123, 9.042], [8.489, 5.744, 13.085], [7.365, 1.851, 17.936], [3.456, 5.532, 12.178], [0.644, 3.569, 8.95], [4.739, 2.2, 7.796], [10.146, 8.079, 6.668], [4.772, 8.794, 7.057], [3.235, 9.585, 13.408], [6.522, 4.073, 8.131], [7.016, 1.912, 6.518], [3.622, 9.763, 9.236], [6.17, 6.789, 8.178], [8.272, 1.009, 11.509], [5.922, 2.996, 7.04], [5.887, 7.631, 6.804], [6.983, 0.968, 10.493], [8.675, 8.676, 7.152], [4.135, 2.972, 12.603], [8.685, 10.321, 7.201], [0.51, 1.78, 11.031], [0.257, 4.085, 6.343], [2.465, 3.141, 6.968], [2.556, 6.692, 15.746], [2.119, 8.528, 7.486], [7.323, 1.287, 8.967], [10.026, 3.853, 7.797], [3.101, 0.407, 6.9], [5.366, 3.873, 5.78], [9.022, 6.776, 11.992], [0.922, 7.451, 7.549], [8.191, 4.19, 13.492], [5.55, 7.034, 12.097], [9.201, 5.213, 8.197], [4.461, 6.275, 11.182], [5.277, 5.263, 10.213], [3.167, 1.871, 7.648], [7.318, 8.254, 6.314], [9.781, 2.473, 23.092], [8.426, 9.477, 24.552], [3.176, 5.972, 24.562], [8.426, 5.972, 24.553], [9.794, 5.972, 23.085], [7.124, 4.22, 24.191], [9.794, 9.474, 23.083], [9.568, 6.008, 20.906], [6.072, 2.422, 17.206], [7.175, 9.51, 20.634], [1.879, 7.722, 24.192], [7.131, 7.723, 24.183], [1.874, 2.05, 15.744], [8.368, 0.737, 22.602], [5.976, 2.475, 24.62], [1.44, 2.916, 17.587], [8.512, 7.889, 20.455], [3.118, 4.215, 22.611], [4.536, 0.494, 19.023], [1.871, 0.725, 24.199], [4.866, 6.224, 17.115], [10.0, 0.609, 19.14], [2.244, 6.897, 18.5], [4.234, 1.049, 15.888], [5.738, 10.277, 15.304], [0.724, 2.473, 24.621], [5.647, 4.22, 22.807], [5.016, 4.115, 16.926], [3.203, 4.364, 20.47], [4.542, 5.973, 23.089], [0.398, 4.22, 22.809], [5.986, 5.978, 24.612], [1.91, 9.404, 20.048], [8.712, 2.008, 16.965], [3.13, 7.725, 22.607], [5.646, 0.727, 22.807], [4.529, 2.474, 23.098], [0.25, 4.233, 16.528], [3.128, 0.611, 20.383], [4.392, 6.042, 20.915], [5.987, 9.471, 24.613], [7.608, 2.568, 19.407], [5.656, 7.724, 22.795], [9.54, 1.18, 14.42], [7.124, 0.726, 24.19], [4.652, 4.418, 19.01], [4.541, 9.474, 23.091], [0.539, 9.652, 18.367], [3.167, 2.476, 24.58], [3.028, 7.734, 20.478], [8.368, 4.214, 22.603], [8.484, 4.121, 20.425], [0.734, 5.976, 24.616], [4.336, 9.441, 20.974], [3.175, 9.476, 24.563], [3.807, 2.49, 20.928], [0.398, 0.727, 22.808], [3.116, 0.736, 22.612], [5.804, 9.438, 19.13], [6.612, 9.311, 13.681], [1.873, 4.22, 24.198], [8.418, 2.475, 24.571], [1.798, 6.099, 20.864], [0.408, 7.724, 22.798], [5.098, 9.24, 17.038], [8.381, 7.725, 22.598], [8.538, 0.675, 20.391], [0.536, 5.978, 19.326], [9.618, 9.46, 21.032], [0.734, 9.47, 24.614], [2.943, 4.012, 17.048], [4.54, 7.738, 19.07], [7.073, 7.616, 18.965], [5.814, 6.081, 19.07], [3.461, 0.242, 17.404], [10.105, 7.855, 19.008], [9.489, 2.471, 21.054], [8.824, 4.866, 16.787], [9.174, 6.509, 16.502], [2.828, 0.653, 13.458], [6.376, 8.724, 12.046], [9.486, 4.671, 18.754], [9.796, 1.376, 12.502], [7.622, 0.005, 15.816], [6.947, 5.44, 20.413], [3.349, 2.143, 14.626], [8.174, 4.172, 15.103], [8.11, 8.104, 11.841], [1.548, 4.057, 19.332], [4.195, 9.088, 14.563], [1.865, 4.883, 15.424], [3.403, 7.598, 17.025], [6.949, 4.992, 17.687], [4.52, 3.616, 15.069], [2.069, 1.201, 18.578], [7.282, 0.327, 18.533], [3.677, 7.362, 10.274]]}, "structure_after_r2SCAN": {"cell_angstrom": [10.5, 10.5, 30.0], "elements": "O Si O O O O Si O O O Si O O O Si O O Si O Si O Si O O O Si O Si Si O Si Si O O O O Si O O O O O Si O O O O O Si Si Si Si O O O O O O O O Si O O Si Si Si O O Si O Si O Hf O O O Hf Hf Hf O O O Hf Hf O O O Hf Hf O O Hf O O O O Hf O O Hf Hf Hf O O O O O O Hf O Hf O O O O O Hf O Hf Hf O Hf O Hf O O O O O O Hf O Hf O O O O O Hf Hf O O O O O Nb Mg O O Nb O O Nb O Nb O O Nb O O O O Mg Nb O O O O O", "tags": "1010111101100101101110101000101111011100001000010010101001000001011011002222222111221221121211111221122211222111212121212121212122112212121112111111111111111111111111111", "positions_angstrom": [[6.056, 1.416, 13.506], [9.276, 6.598, 9.096], [1.661, 9.124, 10.887], [2.996, 5.014, 5.379], [9.197, 3.422, 12.626], [2.636, 9.682, 17.131], [3.004, 4.081, 12.253], [1.914, 8.813, 13.437], [1.563, 6.036, 7.11], [8.888, 6.15, 10.568], [0.8, 8.932, 12.272], [9.256, 2.443, 7.663], [2.486, 1.594, 9.103], [10.448, 10.72, 16.619], [8.118, 1.306, 7.552], [0.004, 7.521, 12.23], [10.37, 10.21, 12.496], [5.619, 5.34, 8.65], [4.036, 9.414, 12.0], [3.23, 8.973, 10.584], [6.674, 3.998, 13.025], [3.418, 9.474, 7.633], [6.141, 2.339, 11.023], [8.483, 7.932, 8.578], [6.316, 10.185, 10.754], [4.455, 5.193, 6.082], [5.246, 6.572, 5.719], [1.819, 4.564, 6.446], [9.386, 1.159, 15.865], [4.248, 5.209, 7.74], [5.839, 2.686, 12.581], [1.558, 2.672, 9.957], [2.039, 3.851, 13.524], [2.486, 3.727, 10.768], [0.328, 7.123, 9.042], [8.462, 5.984, 13.058], [7.652, 2.46, 17.789], [3.535, 5.603, 12.206], [0.644, 3.569, 8.95], [4.739, 2.2, 7.796], [10.146, 8.079, 6.668], [4.772, 8.794, 7.057], [3.254, 9.71, 13.507], [6.522, 4.073, 8.131], [7.016, 1.912, 6.518], [3.622, 9.763, 9.236], [6.17, 6.789, 8.178], [8.392, 1.099, 11.43], [5.922, 2.996, 7.04], [5.887, 7.631, 6.804], [7.046, 1.114, 10.526], [8.675, 8.676, 7.152], [4.236, 3.045, 12.597], [8.685, 10.321, 7.201], [0.668, 1.95, 11.107], [0.257, 4.085, 6.343], [2.465, 3.141, 6.968], [2.537, 6.943, 15.634], [2.119, 8.528, 7.486], [7.323, 1.287, 8.967], [10.026, 3.853, 7.797], [3.101, 0.407, 6.9], [5.366, 3.873, 5.78], [9.021, 6.973, 11.953], [0.922, 7.451, 7.549], [8.196, 4.422, 13.432], [5.629, 7.144, 12.028], [9.201, 5.213, 8.197], [4.507, 6.358, 11.183], [5.272, 5.31, 10.208], [3.167, 1.871, 7.648], [7.318, 8.254, 6.314], [10.23, 3.109, 22.909], [8.875, 10.112, 24.369], [3.624, 6.608, 24.379], [8.874, 6.608, 24.37], [10.242, 6.607, 22.902], [7.573, 4.856, 24.008], [10.242, 10.11, 22.9], [9.947, 6.623, 20.73], [6.344, 3.015, 17.046], [7.663, 10.133, 20.482], [2.328, 8.358, 24.009], [7.58, 8.359, 24.0], [1.948, 2.374, 15.864], [8.816, 1.372, 22.419], [6.425, 3.11, 24.437], [1.496, 3.27, 17.802], [8.974, 8.544, 20.269], [3.566, 4.851, 22.428], [5.006, 1.1, 18.89], [2.32, 1.36, 24.016], [5.006, 6.69, 16.763], [10.535, 1.494, 18.914], [2.638, 7.354, 18.318], [4.511, 1.432, 15.655], [6.078, 10.629, 15.171], [1.172, 3.109, 24.438], [6.095, 4.856, 22.624], [5.073, 4.582, 16.816], [3.557, 4.964, 20.311], [4.99, 6.609, 22.906], [0.846, 4.856, 22.626], [6.434, 6.614, 24.429], [2.373, 9.966, 19.952], [9.002, 2.511, 16.813], [3.579, 8.361, 22.424], [6.094, 1.363, 22.624], [4.978, 3.11, 22.915], [0.54, 4.571, 16.447], [3.609, 1.181, 20.239], [4.749, 6.62, 20.802], [6.436, 10.107, 24.43], [7.976, 3.256, 19.194], [6.105, 8.36, 22.612], [9.946, 1.602, 14.374], [7.573, 1.361, 24.008], [4.997, 5.092, 18.843], [4.99, 10.11, 22.908], [0.995, 10.3, 18.322], [3.616, 3.112, 24.397], [3.496, 8.279, 20.29], [8.817, 4.85, 22.42], [8.873, 4.778, 20.256], [1.183, 6.612, 24.433], [4.821, 10.016, 20.788], [3.624, 10.112, 24.38], [4.211, 3.108, 20.726], [0.846, 1.363, 22.625], [3.565, 1.372, 22.43], [6.232, 9.995, 19.02], [6.64, 9.246, 13.807], [2.322, 4.856, 24.015], [8.867, 3.11, 24.388], [2.176, 6.731, 20.699], [0.857, 8.359, 22.616], [5.607, 9.9, 16.982], [8.83, 8.361, 22.415], [9.009, 1.348, 20.184], [0.925, 6.573, 19.164], [10.122, 10.165, 20.756], [1.182, 10.106, 24.432], [3.122, 4.244, 17.28], [5.007, 8.256, 18.876], [7.546, 8.208, 18.812], [6.291, 6.646, 18.788], [3.933, 0.652, 17.307], [10.549, 8.462, 18.855], [9.884, 3.121, 20.869], [9.183, 5.31, 16.551], [9.538, 6.887, 16.015], [2.887, 0.784, 13.505], [6.384, 8.868, 12.113], [9.793, 5.352, 18.54], [9.876, 1.596, 12.469], [7.93, 0.511, 15.603], [7.287, 6.014, 20.217], [3.258, 2.352, 14.626], [8.382, 4.407, 15.024], [8.101, 8.292, 11.735], [1.736, 4.552, 19.4], [4.172, 9.249, 14.738], [2.163, 5.007, 15.349], [3.547, 7.977, 16.644], [7.243, 5.637, 17.433], [4.182, 4.06, 15.06], [2.509, 1.6, 18.459], [7.692, 0.956, 18.429], [3.664, 7.427, 10.314]]}, "run_times": ["melt and quench of 2 cells with the learned potential PET-MAD, 64 runs (169 atoms): 3,470 to 7,090 s each on 4 vCPUs (AMD EPYC, Intel Xeon).", "r²SCAN relaxation, 128 runs (169 atoms): 114 to 1,054 s each on 16 vCPUs (AMD EPYC, Intel Xeon).", "HSE06 single point, 4 runs (169 atoms): 475 to 845 s each on 16 vCPUs (AMD EPYC, Intel Xeon)."]}